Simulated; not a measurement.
{"formula": "AlP0.492As0.508", "space_group": "F-43m", "property": "random alloy", "of": {"alloy": "AlP1-xAsx", "x": 0.508}, "method": {"name": "r²SCAN on a special quasirandom cell of 130 atoms, at 0 K and without the entropy of mixing; the gap is HSE06's without spin–orbit coupling, self-consistent on one k-point, plus what a dense mesh adds in the end members, and with degenerate band edges averaged", "program": "The DFT code, and icet 4.0 for the arrangement", "known_error": "In our tests on 14 alloys of tetrahedral semiconductors, the gap (with spin–orbit coupling, where that was calculated) was on average 0.2 eV narrower than the measured one (mostly at low temperature); outside the nitrides the bowing was on average 0.1 eV off, and usually too small; and six alloys' interaction parameters lay on average 0.03 eV from those fitted to phase diagrams, usually above."}, "notes": ["The distances are means over each shared site's 4 nearest atoms.", "Our list of phases has no other structure of this formula, so none was compared."], "values": {"band_gap_eV": 2.13, "band_gap_with_spin_orbit_eV": 2.07, "gap_type": "indirect", "valence_top_at": "Γ", "conduction_bottom_at": "X", "least_direct_gap_at_the_points_calculated_eV": 3.45, "bowing_at_this_x_eV": 0.23, "end_members_gaps_in_this_structure_eV": {"AlP": 2.29, "AlAs": 2.09}, "mixing_energy_meV_per_atom": 5.1, "interaction_parameter_eV_per_shared_site": 0.041, "formation_energy_eV_per_atom": -0.68, "density_g_per_cm3": 3.07, "volume_Å3_per_atom": 21.69, "volume_above_vegards_law_percent": -0.1, "mean_nearest_neighbour_distances_Å": {"Al–P": 2.38, "Al–As": 2.45}}, "structure": {"cell": {"a": 5.578}, "sites": [["Al", "4a", 0, 0, 0], [{"P": 0.492, "As": 0.508}, "4c", 0.25, 0.25, 0.25]], "relaxed_in": "r²SCAN", "starting_structure": "one between the relaxed AlP and AlAs, both begun in the structure of AlP, which is a measured one from the Crystallography Open Database"}, "ground_state": {"method": "r²SCAN", "program": "dft", "energy_above_hull_meV_per_atom": 5}, "notes_on_the_results": {"notes": ["The gap with spin–orbit coupling is HSE06's, less the 0.06 eV that the coupling takes from r²SCAN's gap in this cell.", "The structure is the supercell's average, in AlP's symmetry, and the atoms lie up to 0.10 Å from its sites. A learned potential took the relaxation's first steps, and DFT finished it.", "The formation energy is relative to fcc Al, black P (measured enthalpies start from red P or else from white P, which lies higher) and black As (not its usual form)."]}, "run_times": {"this_property": ["The learned potential PET-MAD, first guess at the structure, which DFT may not use, 2 runs (2 atoms): 10 to 13 s each on 4 vCPUs.", "r²SCAN single point, 6 runs (2 atoms): from 2 s (1,024 k-points) to 8 s (520 k-points) on 4 vCPUs, summing to 26 s.", "r²SCAN relaxation, 2 runs (2 atoms, 6×6×6 k-mesh): 3 s (3 steps) and 4 s (4 steps) on 4 vCPUs (Intel Xeon).", "r²SCAN relaxation (130 atoms, 2×2×2 k-mesh, 4 steps): 17 min on 16 vCPUs (Intel Xeon).", "r²SCAN single point with band energies, 10 runs (2 atoms): from 1 s (6×6×6 k-mesh, bands at 27 k-points) to 4 s (65 k-points, bands at 3 k-points) on 4 vCPUs, summing to 26 s.", "r²SCAN single point with band energies (130 atoms, 1 k-point, bands at 4 k-points): 4.3 min on 16 vCPUs (Intel Xeon).", "The learned potential PET-MAD, relaxations of the shaken end members, with the choice of their supercell (130 atoms): 56 s on 4 vCPUs (Intel Xeon).", "HSE06 single point with band energies, 4 runs (2 atoms, bands at 3 k-points): from 4 s (6×6×6 k-mesh) to 86 s (65 k-points) on 16 vCPUs, summing to 2.0 min.", "icet and the learned potential PET-MAD, search for a special quasirandom structure, and its relaxation to start DFT from (130 atoms): 29 s on 4 vCPUs (Intel Xeon).", "r²SCAN+SOC single point with band energies, 2 runs (2 atoms, 65 k-points, bands at 3 k-points): 8 to 10 s each on 4 vCPUs (AMD EPYC).", "r²SCAN+SOC single point with band energies (130 atoms, 1 k-point, bands at 2 k-points): 11 min on 32 vCPUs (AMD EPYC).", "HSE06 single point with unfolded bands (130 atoms, 1 k-point, bands at 2 k-points): 7.6 min on 32 vCPUs (AMD EPYC).", "Together these used 16 vCPU-hours.", "Its runs, timed or not, include those on its pure end members."]}}